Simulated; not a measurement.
{"formula": "Pt2SnSb3", "space_group": "Pm", "property": "Mössbauer parameters", "of": {"nucleus": "119Sn"}, "method": {"name": "r²SCAN", "program": "dft", "known_error": "In our tests its isomer shifts missed 27 measured ones by 0.12 mm/s on average, and its splittings were typically a quarter off, and too large for tin(II)."}, "notes": ["The parameters are for atoms at rest. Velocities are for the γ ray of 23.87 keV. The splitting has the sign of eQVzz, for the excited level's tabulated quadrupole moment Q of −132 mb (Stone, IAEA, INDC(NDS)-0833, 2021).", "The isomer shift is against CaSnO₃ or SnO₂, from the density at the nucleus by a straight line that is fitted to the measured shifts of 27 sites. How well it ranks similar crystals hasn't been tested.", "Spin–orbit coupling is left out, which can move the gradients at and beside Pt, Sn and Sb. In our tests it moved some heavy elements' by next to nothing, and Bi's in Bi₂Se₃ by over half."], "values": {"sites": {"Sn": {"isomer_shift_mm_per_s": 2.05, "quadrupole_splitting_mm_per_s": 0.87, "Vzz_1e21_V_per_m2": -10.4, "asymmetry": 0.19, "Vzz_axis": "towards a neighbouring Pt"}}}, "structure": {"cell": {"a": 5.368, "b": 4.005, "c": 6.607, "beta": 90.85}, "sites": [["Pt", "1a", 0, 0, 0], ["Pt", "1b", 0.4933, 0.5, 0.5031], ["Sn", "1a", 0.7845, 0, 0.3626], ["Sb", "1a", 0.2034, 0, 0.6337], ["Sb", "1b", 0.289, 0.5, 0.135], ["Sb", "1b", 0.7076, 0.5, 0.8682]], "relaxed_in": "r²SCAN", "starting_structure": "a calculated one, made by putting other elements into a structure from the Materials Project or the Crystallography Open Database and relaxing it with the learned potential PET-OMat"}, "ground_state": {"method": "r²SCAN", "program": "dft", "energy_above_hull_meV_per_atom": 0, "magnetic_order": "none"}, "notes_on_the_results": {"notes": ["By Löwdin's projections, Sn's valence shell holds 1.56 s and 2.56 p electrons, of which the p orbital along the axis of Vzz holds 0.93 electrons, and the two across it 0.81 each on average. These counts move charge from anions to cations, so they compare only between sites with like neighbours, and to about 0.03 electron. In our tests an imbalance of under 0.2 electron followed the gradient poorly. In a few test crystals an s electron was worth about +3.6 mm/s of shift, and a p electron −0.4."]}, "run_times": {"this_property": ["r²SCAN single point with electric field gradients, 2 runs (6 atoms): 22 s (1,296 k-points) and 45 s (2,772 k-points) on 16 vCPUs (AMD EPYC).", "r²SCAN single point (6 atoms, 630 k-points): 60 s on 4 vCPUs (AMD EPYC).", "Together these used 22 vCPU-minutes."]}}